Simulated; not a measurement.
{"material": "amorphous Sc₂O₃", "defect": "interstitial H", "method": "These results are calculated by density functional theory, in the hybrid HSE06 unless a key names another functional. The film is modelled by 6 periodic cells, with no surface, which were chosen from 11 for a low energy and a wide gap. First the learned potential PET-MAD-S 1.6 quenched them from the melt at about 300 K/ps, with springs to keep hot anions from pairing. r²SCAN then aged each by keeping whichever of over 100 local disturbances lowered it, and r²SCAN+rVV10 relaxed it to zero stress. Plain r²SCAN then relaxed its atoms once more. Each site is a random hollow of a cell. The film only relaxes about the defect, and isn't melted or annealed with it, so an impurity that was there during growth may be bonded otherwise. The search can move the defect by a bond or more, and to another place at each charge. Our plane-wave PAW DFT code relaxed each charge at fixed volume and spin, first in r²SCAN (500 eV) from distorted starts and from the neighbouring charges' structures, and then in HSE06 (450 eV) from the best of those, at Γ. Spin–orbit coupling and zero-point motion are left out. Charged cells have Kumagai and Oba's correction, and vertical levels that of Gake et al., both in our own code, with the film's dielectric constants from perturbation theory in r²SCAN, at Γ in one to three of its cells.", "known_error": "In our tests, mostly on vacancies, H and main-group guests in oxides and nitrides, a site's thermodynamic level in HSE06 moved by 0.05 eV in VASP at the same structures (root mean square), by 0.2 in a cell four times as large, and by 0.2 with 60% more starts, which moved a mean of six sites by 0.1. Most hardly moved, and a few by 1 eV or more. Those starts moved HSE06's vertical levels by 0.4 eV, and formation energies in both HSE06 and r²SCAN by 0.2, apart from two sites in Si₃N₄. Where we compared them, HSE06's gaps of such cells lay from about 1.5 eV under measured ones (SiO₂ and AlN) to about 1 over (Nb₂O₅), so whether a level near an edge is in a real film's gap isn't settled.", "check_against_measurements": "In HSE06, eleven vertical levels in amorphous oxides were 0.9 eV from measured absorption, photoemission and detrapping energies (root mean square), which misses our bar of 0.6, though an absorption also has the attraction that these leave out. The error in a change was 1.2 eV, against 2.1 for predicting none. HSE06's thermodynamic levels in two silicate glasses failed against redox potentials in melts: under 80% of pairs were in order, and changes were worse than predicting none. A melt compensates each charge and these cells don't, and the errors follow the defect's charge, by about 1 eV for each unit.", "definitions": "A level is the Fermi level at which two relaxed charges are equal in energy, whatever barrier lies between them. A vertical level keeps the atoms of its first charge, and has no attraction between electron and hole. Each method's edges are its own highest filled and lowest empty levels of the same cell with nothing added. They can be tail states, and they and the film's own traps can lie on the miscoordinated atoms that a fast quench leaves. U is the level at which a charge gains an electron less that at which it loses one. It is given only at sites where every carrier is on or beside the defect, so its mean needn't be the difference of the mean levels. A carrier counts as spread if under about half of it lies in a sphere of 15 atoms' volume. So small a cell can't hold a shallow, hydrogen-like state. A state with no unpaired electron is spin-restricted. Each method has its own state of each charge, which is the lowest that it found, except that one with a spread carrier has to be 0.7 eV lower to count, and one with a carrier trapped elsewhere 0.5 eV. Charges that weren't tried can be lower, as the film itself can trap further carriers. A bond is any contact within 0.45 Å of the covalent radii's sum that no third atom bridges at over 80°. Formation energies have the Fermi level at the method's own valence edge, and exchange atoms with H₂ molecules. They leave out what the glass itself gained, where undoing the defect shows a gain. An atom's spin or share is that in its Voronoi cell.", "charges_tried": ["+1", "0", "−1"], "site": "4 of 6", "place_angstrom": [10.72, 8.21, 3.59], "the_host_cells_atoms_by_number_of_bonds_in_r2scan": {"O": {"3": 13, "4": 43, "5": 7}, "Sc": {"5": 8, "6": 32, "7": 2}}, "structure_before_relaxing_made_from_the_r2scan_host": {"lattice_angstrom": [[11.027, -0.122, -0.189], [-0.12, 10.62, 0.17], [-0.19, 0.171, 10.776]], "positions_angstrom": {"O1": [2.89, 3.08, 10.77], "O2": [1.71, 7.63, 6.31], "O3": [9.1, 9.19, 2.52], "O4": [2.95, 7.36, 9.34], "O5": [10.65, 0.15, 7.75], "O6": [8.34, 1.77, 1.38], "O7": [5.42, 10.42, 2.35], "O8": [5.38, 1.63, 0.07], "O9": [8.6, 3.64, 9.01], "O10": [4.48, 5.34, 0.27], "O11": [9.45, 4.36, 0.92], "O12": [4.14, 10.11, 10.25], "O13": [6.62, 3.95, 1.01], "O14": [6.63, 7.41, 5.62], "O15": [5.94, 8.07, 9.3], "O16": [0.76, 5.6, 4.47], "O17": [7.19, 2.51, 3.78], "O18": [2.58, 1.16, 2.16], "O19": [5.64, 10.41, 7.6], "O20": [5.43, 2.51, 8.28], "O21": [4.78, 2.36, 5.37], "O22": [0.58, 3.05, 1.67], "O23": [3.97, 7.84, 4.57], "O24": [7.42, 6.65, 0.58], "O25": [2.36, 10.09, 7.26], "O26": [10.72, 2.45, 6.21], "O27": [9.4, 1.03, 9.89], "O28": [2.3, 2.55, 6.88], "O29": [0.96, 5.65, 10.34], "O30": [1.84, 0.39, 9.85], "O31": [2.12, 5.39, 2.17], "O32": [0.4, 8.61, 9.09], "O33": [4.26, 7.55, 1.46], "O34": [9.73, 8.74, -0.01], "O35": [9.16, 7.34, 4.22], "O36": [3.1, 5.13, 5.84], "O37": [6.96, 10.06, 10.73], "O38": [10.52, 9.24, 5.62], "O39": [3.54, 4.68, 8.58], "O40": [1.35, 8.22, 3.77], "O41": [11.09, 0.06, 1.25], "O42": [9.83, 6.76, 6.66], "O43": [10.41, 6.72, 1.72], "O44": [6.25, 4.98, 9.05], "O45": [6.51, 7.95, 2.59], "O46": [0.88, 5.03, 7.56], "O47": [1.72, 0.42, 4.64], "O48": [4.54, 7.12, 7.3], "O49": [4.6, 2.7, 2.71], "O50": [0.0, 3.03, 9.31], "O51": [5.93, 4.58, 6.08], "O52": [9.88, 0.93, 3.95], "O53": [4.34, 10.42, 4.97], "O54": [9.8, 3.81, 3.63], "O55": [8.12, 8.81, 7.96], "O56": [1.45, 8.19, 0.75], "O57": [7.37, 5.39, 3.35], "O58": [1.94, 3.0, 3.96], "O59": [8.65, 4.44, 6.41], "O60": [4.61, 5.44, 3.57], "O61": [9.11, 6.43, 9.35], "O62": [7.87, 1.87, 6.7], "O63": [7.07, 10.08, 5.03], "Sc64": [2.46, 9.35, 9.08], "Sc65": [-0.14, 10.44, 10.15], "Sc66": [5.54, 8.98, 0.95], "Sc67": [8.99, 9.73, 4.45], "Sc68": [4.95, 6.31, 5.55], "Sc69": [5.68, 6.03, 1.89], "Sc70": [2.48, 6.34, 7.51], "Sc71": [3.37, 0.88, 0.34], "Sc72": [5.64, 3.76, 4.16], "Sc73": [2.7, 3.39, 2.0], "Sc74": [1.22, 3.93, 5.71], "Sc75": [6.25, 1.68, 1.88], "Sc76": [0.05, 4.94, 2.54], "Sc77": [2.6, 6.38, 3.9], "Sc78": [10.13, 2.63, 0.06], "Sc79": [8.93, -0.09, 0.85], "Sc80": [6.15, 0.87, 5.85], "Sc81": [5.58, 9.08, 4.0], "Sc82": [7.86, 8.22, 9.87], "Sc83": [9.63, 1.86, 7.99], "Sc84": [1.66, 4.04, 9.36], "Sc85": [8.2, 3.71, 2.39], "Sc86": [0.03, 7.37, 5.23], "Sc87": [7.08, 3.67, 7.59], "Sc88": [2.77, 6.6, 0.54], "Sc89": [10.04, 8.7, 7.46], "Sc90": [0.25, 8.77, 2.19], "Sc91": [6.23, 8.53, 7.34], "Sc92": [-0.27, 7.25, 10.59], "Sc93": [9.09, 2.5, 4.99], "Sc94": [2.58, 9.24, 5.36], "Sc95": [3.46, 1.41, 4.06], "Sc96": [4.05, 3.46, 6.97], "Sc97": [4.89, 3.71, 10.18], "Sc98": [5.78, 0.57, 9.27], "Sc99": [9.92, 5.15, 7.85], "Sc100": [8.43, 7.24, 2.36], "Sc101": [8.11, 6.07, 5.29], "Sc102": [7.8, 5.11, 10.37], "Sc103": [4.82, 6.47, 9.22], "Sc104": [1.11, 0.87, 6.58], "Sc105": [0.62, 1.41, 3.02], "H106": [10.72, 8.21, 3.59]}}, "gap_in_hse06_ev": 5.51, "gap_in_r2scan_ev": 4.25, "levels": [{"charges": "+1/0", "above_valence_edge_in_hse06_ev": 4.98, "below_conduction_edge_in_hse06_ev": 0.53, "above_valence_edge_in_r2scan_ev": 4.14, "notes_on_hse06": ["Here the spin changes on the atoms beside the H, and hardly on the H itself."]}, {"charges": "0/−1", "above_valence_edge_in_hse06_ev": 2.57, "below_conduction_edge_in_hse06_ev": 2.94, "above_valence_edge_in_r2scan_ev": 1.78, "notes_on_hse06": ["Here the spin changes on the atoms beside the H, and hardly on the H itself."]}, {"charges": "+1/−1", "above_valence_edge_in_hse06_ev": 3.78, "below_conduction_edge_in_hse06_ev": 1.74, "above_valence_edge_in_r2scan_ev": 2.96}], "vertical_levels": [{"from_charge": "0", "to_charge": "+1", "above_valence_edge_in_hse06_ev": 3.39, "below_conduction_edge_in_hse06_ev": 2.13}, {"from_charge": "−1", "to_charge": "0", "above_valence_edge_in_hse06_ev": 0.3, "below_conduction_edge_in_hse06_ev": 5.21}], "u_by_charge_in_hse06_ev": {"0": -2.41}, "states_in_hse06": [{"charge": "+1", "unpaired_electrons": 0, "carriers": "on or beside the defect", "lowest_of_the_charges_tried_at_fermi_levels": "below 3.78 eV", "formation_energy_in_hse06_ev": -3.31, "formation_energy_in_r2scan_ev": -2.5, "correction_included_in_hse06_ev": 0.11, "bonds_of_the_added_H": "O at 0.98 Å", "other_minima": [{"uncorrected_energy_over_this_in_hse06_ev": 0.3, "unpaired_electrons": 0}], "unpaired_electrons_tried_in_either_method": [0], "starts": {"HSE06": 2, "r²SCAN": 24}, "largest_force_ev_per_angstrom": 0.012, "relaxed_positions_of_atoms_that_moved_over_0.15_angstrom": {"O2": [1.56, 7.74, 6.41], "O9": [8.73, 3.73, 8.82], "O10": [4.64, 5.43, 0.18], "O11": [9.5, 4.23, 0.85], "O14": [6.46, 7.43, 5.47], "O15": [6.05, 7.96, 9.14], "O23": [3.82, 7.89, 4.43], "O25": [2.43, 10.17, 7.4], "O27": [9.21, 1.02, 9.81], "O28": [2.27, 2.7, 7.31], "O29": [0.98, 5.61, 10.18], "O30": [1.83, 0.32, 10.0], "O33": [4.08, 7.49, 1.56], "O35": [9.11, 7.51, 4.23], "O36": [3.07, 5.06, 5.99], "O40": [1.18, 8.47, 3.71], "O41": [10.95, 0.24, 1.17], "O47": [1.67, 0.41, 4.88], "O48": [4.44, 7.18, 7.18], "O50": [0.11, 2.7, 9.46], "O54": [9.84, 3.68, 3.55], "O56": [1.52, 7.91, 1.0], "O57": [7.55, 5.48, 3.25], "O59": [8.57, 4.55, 6.27], "O60": [4.76, 5.38, 3.5], "Sc65": [-0.2, 10.56, 10.09], "Sc67": [8.87, 9.72, 4.36], "Sc68": [4.69, 6.27, 5.41], "Sc74": [1.26, 4.07, 5.66], "Sc77": [2.62, 7.19, 2.95], "Sc78": [10.25, 2.46, 0.17], "Sc84": [1.68, 3.86, 9.18], "Sc88": [2.81, 6.33, 0.28], "Sc90": [0.08, 8.87, 2.07], "Sc94": [2.61, 9.27, 5.57], "Sc99": [9.88, 5.24, 7.72], "Sc101": [8.02, 6.17, 5.19], "Sc103": [4.89, 6.42, 9.04], "Sc104": [1.25, 1.07, 6.84], "H106": [11.17, 9.97, 5.22]}}, {"charge": "0", "unpaired_electrons": 1, "carriers": "on or beside the defect", "formation_energy_in_hse06_ev": 1.67, "formation_energy_in_r2scan_ev": 1.64, "bonds_of_the_added_H": "O at 0.98 Å", "atoms_with_most_spin": [{"atom": "Sc90", "spin": 0.35, "from_the_added_atom_angstrom": 2.4, "bonds": "O at 2.10, O at 2.15, O at 2.22, O at 2.24, O at 2.26, O at 2.26 Å"}, {"atom": "Sc105", "spin": 0.28, "from_the_added_atom_angstrom": 2.9, "bonds": "O at 2.05, O at 2.13, O at 2.14, O at 2.19, O at 2.32, O at 2.47 Å"}, {"atom": "H106", "spin": 0.12}], "unpaired_electrons_tried_in_either_method": [1], "starts": {"HSE06": 2, "r²SCAN": 30}, "largest_force_ev_per_angstrom": 0.03, "relaxed_positions_of_atoms_that_moved_over_0.15_angstrom": {"O9": [8.7, 3.76, 8.81], "O10": [4.62, 5.47, 0.2], "O11": [9.48, 4.2, 0.88], "O12": [4.05, 10.08, 10.38], "O15": [6.02, 7.96, 9.17], "O16": [0.92, 5.68, 4.36], "O22": [0.61, 3.04, 1.88], "O25": [2.42, 10.19, 7.59], "O27": [9.09, 1.04, 9.75], "O28": [2.25, 2.62, 7.19], "O29": [0.96, 5.63, 10.18], "O30": [1.71, 0.34, 10.05], "O31": [2.14, 5.31, 2.04], "O33": [4.01, 7.45, 1.73], "O36": [3.12, 5.05, 6.02], "O37": [6.78, 9.94, 10.79], "O40": [1.3, 8.33, 3.59], "O41": [10.84, 0.38, 1.01], "O47": [1.96, 0.17, 4.85], "O48": [4.43, 7.27, 7.21], "O50": [0.07, 2.73, 9.51], "O53": [4.55, 10.35, 5.16], "O54": [9.74, 3.98, 3.64], "O58": [2.02, 2.8, 4.14], "O59": [8.57, 4.53, 6.29], "Sc64": [2.32, 9.28, 9.37], "Sc65": [-0.31, 10.6, 10.01], "Sc66": [5.35, 8.98, 1.1], "Sc67": [9.1, 9.84, 4.35], "Sc77": [2.85, 6.76, 3.33], "Sc78": [10.25, 2.38, 0.26], "Sc79": [8.75, -0.08, 0.74], "Sc81": [5.72, 9.02, 4.1], "Sc84": [1.64, 3.89, 9.24], "Sc88": [2.76, 6.42, 0.37], "Sc90": [0.09, 8.97, 1.93], "Sc93": [9.14, 2.64, 5.02], "Sc94": [2.94, 9.25, 5.92], "Sc95": [3.54, 1.25, 4.08], "Sc99": [9.87, 5.24, 7.74], "H106": [12.47, 9.12, 3.72]}}, {"charge": "−1", "unpaired_electrons": 0, "lowest_of_the_charges_tried_at_fermi_levels": "above 3.78 eV", "formation_energy_in_hse06_ev": 4.24, "formation_energy_in_r2scan_ev": 3.42, "correction_included_in_hse06_ev": 0.07, "bonds_of_the_added_H": "Sc at 1.88, Sc at 1.91, Sc at 2.09 Å", "unpaired_electrons_tried_in_either_method": [0], "starts": {"HSE06": 1, "r²SCAN": 19}, "largest_force_ev_per_angstrom": 0.031, "relaxed_positions_of_atoms_that_moved_over_0.15_angstrom": {"O3": [8.97, 9.21, 2.42], "O9": [8.7, 3.75, 8.82], "O11": [9.48, 4.19, 0.89], "O22": [0.6, 3.04, 1.89], "O27": [9.12, 1.03, 9.77], "O28": [2.26, 2.63, 7.23], "O29": [0.97, 5.65, 10.19], "O33": [4.02, 7.47, 1.7], "O36": [3.14, 5.04, 6.03], "O37": [6.81, 9.95, 10.77], "O41": [10.88, 0.37, 1.0], "O47": [1.84, 0.43, 4.83], "O50": [0.07, 2.76, 9.52], "O52": [9.9, 1.15, 4.0], "O53": [4.46, 10.37, 5.06], "O54": [9.71, 3.99, 3.66], "O58": [2.05, 2.91, 4.09], "O59": [8.57, 4.53, 6.31], "Sc65": [-0.26, 10.55, 10.08], "Sc66": [5.37, 8.96, 1.05], "Sc67": [9.19, 9.88, 4.32], "Sc74": [1.33, 4.04, 5.68], "Sc77": [2.81, 6.81, 3.32], "Sc78": [10.25, 2.37, 0.28], "Sc79": [8.78, -0.11, 0.75], "Sc81": [5.7, 9.04, 4.08], "Sc84": [1.64, 3.9, 9.24], "Sc88": [2.75, 6.45, 0.38], "Sc93": [9.12, 2.68, 5.06], "Sc94": [2.64, 9.26, 5.53], "Sc104": [1.18, 0.97, 6.71], "Sc105": [0.64, 1.28, 3.13], "H106": [11.05, 9.95, 3.36]}}]}